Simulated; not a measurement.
{"material": "amorphous Ta₅₀Bi₃₀Ti₂₀ oxide", "nominal_atomic_percent": {"Bi": 9.68, "O": 67.74, "Ta": 16.13, "Ti": 6.45}, "how_its_cells_were_made": "The learned potential PET-MAD-S 1.6 cooled 6 melts of about 101 atoms (starting temperature 4400 to 4500 K) at 96 to 99 K/ps, with its pressure corrected to DFT's, to 45% of their starting temperature, and then to 300 K in a few ps. VASP, in r²SCAN+rVV10 without spin, then relaxed each glass's atoms and volume at 0 K. Springs kept the hot anions from pairing. So fast a quench leaves more disorder than a real glass has, and the composition may really crystallise or unmix.", "cells": 6, "density": {"method": "The volume that VASP's r²SCAN+rVV10 gave after the learned potential's quench.", "known_error": "It was 4% from the measured density (root mean square) in 45 oxide glasses and dense films.", "g_per_cm3": 7.53}, "thermal_conductivity": {"method": "Calculated by the harmonic theory of Allen and Feldman, in r²SCAN+rVV10 without spin, by our plane-wave PAW DFT code. That relaxed each cell's atoms again at its volume, to 0.003 eV/Å, and found its force constants by perturbation theory, at 500 eV and Γ. They were interpolated to 4×4×4 wavevectors, with the long-ranged forces of the Born charges. A mode's diffusivity sums its couplings to the others by the heat flux, and we gave that sum's delta function a Gaussian's standard deviation of 1 to 1.1 meV, which is four spacings of the lower half of the modes. The modes have Bose–Einstein statistics, and the structure is frozen at every temperature. Anharmonicity, the long free paths of sound waves, any electrons' heat and a film's interfaces are left out.", "known_error": "It usually reads low, and it failed its check on films. For about 55 bulk oxide glasses at room temperature, it gave a median 0.8 of the measured value, and 0.65 to 1.1 for eight in ten. About a quarter of those were measured as diffusivities, which we multiplied by our own heat capacities. For 19 oxide and nitride films the median was 0.8 too, but that range was 0.5 to 1.6, and it predicted the changes between one laboratory's films no better than assuming none. In–Zn and In–Ga–Zn oxides read 0.45 to 0.75, and no oxide of Hf or Zr could be checked. Other temperatures are nearly unchecked, and the cold values can be much lower still, as Si₃N₄'s was at 100 K.", "numerical_tests": "In tests on three to fourteen oxide cells each, other k-points, a higher cutoff or HSE06 moved the value at 300 K by under 2%. Twice the atoms moved Al₂O₃'s by 2%, and SiO₂'s by −1 ± 8%. VASP's force constants, with our own sum, agreed within 3% in two cells.", "cautions": ["Some of these results are doubtful; see the notes after them."], "at_300_k_w_per_m_k": 0.665, "its_standard_error_over_the_cells": 0.02, "by_cell_at_300_k_w_per_m_k": {"1": 0.639, "2": 0.617, "3": 0.655, "4": 0.725, "5": 0.705, "6": 0.646}, "thermal_diffusivity_at_300_k_mm2_per_s": 0.295, "by_temperature_w_per_m_k": {"100 K": 0.33, "150 K": 0.453, "200 K": 0.546, "250 K": 0.614, "300 K": 0.665, "400 K": 0.729, "500 K": 0.766, "600 K": 0.788}, "notes_on_the_results": {"cautions": ["In cells 3, 4 and 5, some interpolated modes away from Γ are imaginary, and are left out."]}}, "minimum_thermal_conductivity": {"method": "Cahill and Pohl's formula, for comparison, with the speeds of sound from Voigt's averages of VASP's r²SCAN+rVV10 elastic constants. For those a learned potential proposed how the ions follow a strain.", "known_error": "For about 75 oxides and nitrides, the value at 300 K was a median 1.0 times the measured one, and 0.7 to 1.6 for eight in ten. Such cells' Young's moduli average about a fifth under the measured ones, so the speeds are probably a tenth low.", "longitudinal_and_transverse_speeds_km_per_s": [3.68, 2.02], "at_300_k_w_per_m_k": 0.7, "at_high_temperature_w_per_m_k": 0.74}, "thermodynamics": {"method": "Our harmonic sums over the same r²SCAN+rVV10 modes of our DFT code, at constant volume.", "known_error": "They weren't checked against measurements. They leave out anharmonicity, expansion, the glass transition and the configurational entropy.", "heat_capacity_j_per_g_k": {"100 K": 0.136, "150 K": 0.195, "200 K": 0.24, "250 K": 0.274, "300 K": 0.299, "400 K": 0.332, "500 K": 0.351, "600 K": 0.362}, "vibrational_entropy_at_300_k_j_per_k_and_mole_of_atoms": 22.0, "zero_point_energy_mev_per_atom": 66.6}, "vibrations": {"method": "Our sums over the same harmonic r²SCAN+rVV10 modes and Allen–Feldman diffusivities of our DFT code, with the cells pooled. A participation ratio is 1 where all atoms share a mode's energy equally.", "known_error": "They weren't checked against measurements. In four cells of various glasses, VASP's wavenumbers agreed within about 5 cm⁻¹ (root mean square). So small a cell describes the lowest band poorly, and overstates a localised mode's participation ratio.", "columns": ["per cent of the modes", "their mean diffusivity in mm²/s", "per cent of the conductivity at 300 K", "their mean participation ratio at Γ", "per cent of the infrared intensity at Γ, by the Born charges of every cell"], "by_wavenumber_per_cm": {"0 to 50": [3.7, 0.537, 8.9, 0.17, 0.2], "50 to 100": [10.3, 0.327, 14.8, 0.21, 1.3], "100 to 150": [9.1, 0.281, 11.0, 0.31, 3.0], "150 to 200": [8.7, 0.269, 9.8, 0.37, 3.9], "200 to 250": [8.1, 0.293, 9.6, 0.38, 5.4], "250 to 300": [7.5, 0.302, 8.7, 0.37, 8.2], "300 to 350": [7.3, 0.305, 8.2, 0.37, 8.8], "350 to 400": [6.8, 0.267, 6.2, 0.33, 8.6], "400 to 450": [6.2, 0.251, 5.0, 0.3, 6.7], "450 to 500": [5.1, 0.232, 3.5, 0.23, 8.6], "500 to 550": [4.6, 0.228, 2.9, 0.23, 9.5], "550 to 600": [4.5, 0.264, 2.9, 0.21, 8.4], "600 to 650": [4.4, 0.293, 2.9, 0.23, 9.5], "650 to 700": [3.6, 0.28, 2.0, 0.22, 7.3], "700 to 750": [2.2, 0.312, 1.2, 0.22, 3.3], "750 to 800": [2.0, 0.344, 1.1, 0.2, 2.4], "800 to 850": [2.2, 0.228, 0.7, 0.17, 2.0], "850 to 900": [2.0, 0.164, 0.4, 0.12, 1.5], "900 to 950": [1.3, 0.131, 0.2, 0.07, 1.3], "950 to 1000": [0.3, 0.043, 0.0, 0.05, 0.1]}}, "dielectric_response": {"method": "Perturbation theory in r²SCAN+rVV10 by our DFT code, on a shifted 2×2×2 mesh, with the ions' part from the harmonic modes at Γ. One soft mode can dominate that part in a cell, so these are medians over every cell.", "known_error": "These weren't themselves checked against measurements. In 356 oxide cells both constants were a median 2% above those of a method in VASP, whose static constant erred by about 25% against measured oxides. That one was 1.6 to 1.8 times too high for five of nine films with much La or Zr, and only 0.4 to 0.6 of the four highest measured constants, those of Nb₂O₅, SrTa₂O₆, LaLuO₃ and a bismuth borate.", "electronic_dielectric_constant": 4.79, "static_dielectric_constant": 25.6, "mean_born_charges_e": {"Bi": 4.45, "O": -2.58, "Ta": 6.16, "Ti": 5.04}}, "run_times": ["r²SCAN+rVV10 relaxation, perturbation theory with a field and Allen–Feldman sums in our DFT code, 6 runs (99 to 102 atoms): 622 to 846 s each on 16 vCPUs (AMD EPYC)."]}